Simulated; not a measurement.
{"film": "amorphous In–Ga oxide (In:Ga = 2:1)", "defect": "one H in an oxygen vacancy", "method": "Plane-wave PAW DFT in VASP 6.6.1, with the potentials In_d, Ga_d_GW, Zn, O and H, at 450 eV, in a periodic amorphous cell of about 72 metal atoms, made self-consistent at the one k-point (¼, ¼, ¼). Each run begins with a rough one in PBEsol, which in a charged cell gives a BRMIX warning, as it starts from neutral atoms. Every run is a single point at a structure that r²SCAN relaxed in our DFT code, in a cell that a learned potential had quenched. A defect's structure is a minimum from a search about one site. It needn't be the lowest there, nor its charge the stable one. The cell has one defect for about 100 O, and a uniform background cancels any charge. Its O are matched to the perfect film's by the least movement, which also names any vacant site, and a distance from the defect is from the nearest of that site and its H. r²SCAN and LAK are meta-GGAs, and HSE06 is a screened hybrid. A hyperfine coupling, as ESR or ENDOR sees it, is between the cell's one unpaired electron and a nucleus, with the atoms at rest, scalar relativity and no spin–orbit coupling. It has an isotropic (Fermi contact) part and a dipolar one, and its principal values include both. The core's polarisation is included for O, and left out for the metals. The nuclear g-factors are 5.586 for ¹H, −0.758 for ¹⁷O, 1.231 for ¹¹⁵In, 1.344 for ⁶⁹Ga and 0.350 for ⁶⁷Zn, from PySCF's table. An atom's spin is that within its own sphere, so the atoms' spins add up to less than one, and H's small sphere holds only about 37% of a neutral H atom's. The spread is the share of the atoms over which the spin lies, by the participation ratio of their spins' sizes. The pattern's standard deviation is that in field of all the ESR lines together, resolved splittings included, from the couplings of all the cell's In, Ga and H, taken as those isotopes, over all directions, at a g of 2 and in a much greater field. It isn't one line's width, and where one nucleus gives most of it, ESR may see separate lines. In, Ga and Zn count as bonded to O within 2.65, 2.35 and 2.5 Å, and to H within 2.45, 2.2 and 2.25, and H to O within 1.3.", "film's_making": "The film is modelled by 8 cubic, periodic and stoichiometric cells of 180 atoms, with no surface and no hydrogen of their own. A learned potential cooled each from a melt, at 10 K/ps from 1,900 to 700 K, at no pressure. r²SCAN relaxed the cells to zero pressure, though a cube keeps a shear stress of about 1 GPa, and aged them: it put a vacancy (neutral, and +2) or a proton at each O, or a hydride beside each metal atom, relaxed, undid that and relaxed again, and kept any form that was over 0.04 eV lower with no O–O or metal–metal bond. A wider search can still find lower ones. A sputtered or ALD film isn't made so, and its structure may differ.", "known_errors": "Such a form is almost never the stable one, and many sites have none. Of about 2,100, 99% lay over the mean of the two neighbouring charges in HSE06, and a neutral H atom by 1.7 to 3.2 eV. In eight small radicals in r²SCAN, each element's largest principal values were on average within 3% of those of PySCF with all electrons. In another, whose spin lies in a p orbital of O, r²SCAN's isotropic part there was 50% too large, and HSE06's 4%. At a Zn with spin in its d shell, the core's term that is left out can exceed the isotropic coupling. In six defects' cells in r²SCAN, four k-points moved the largest isotropic coupling by at most 3%, though in three the gap closed, so a larger cell, which wasn't tried, might not hold the electron so. LAK's and HSE06's values are at r²SCAN's structure, and would differ at their own. No second code has repeated a film.", "lab_check": "Against the largest principal values at ten nuclei, of interstitial Zn in ZnSe, H in CaF₂, muonium in MgO and the radicals ZnH, GaO and InO, HSE06's median miss was 5%, with eight within 30%, which passes our bars of 15% and three quarters. r²SCAN's was 5%, and LAK's 6%. But the only Ga and In among them, in GaO and InO, were 46 and 68% too small in HSE06, 30 and 44% in r²SCAN, and 10 and 12% in LAK. We found no measured coupling of a vacancy, or in a film.", "series": "Hyperfine couplings: single H atoms in oxygen vacancies in amorphous In–Ga oxide (In:Ga = 2:1)", "cell": {"name": "cell 4, site 85", "atoms_with_no_defect": "In48 Ga24 O108", "side_Å": 13.19, "film's_density_g/cm³": 6.44}, "charge": "0", "hydrogen_is": "H on metal", "metals_about_the_vacant_site_in_the_perfect_film": "In2Ga2", "atoms_within_4_Å_of_the_defect_or_described_below,_by_their_numbers_in_this_cell,_xyz_in_Å": "the vacant site: 1.32 -1.07 2.07; H 179: 0.00 0.00 0.00; Ga 70: 0.79 -0.19 -1.37; In 19: -0.19 0.08 2.15; Ga 50: 0.34 -2.75 1.33; In 47: 2.68 -2.24 3.33; O 178: 3.57 -1.11 1.76; O 89: -1.29 -1.71 0.85; O 123: 1.48 1.50 1.08; Ga 60: 2.93 0.37 0.73; O 157: -0.38 -1.36 -2.19; O 83: -2.08 1.41 -0.95; O 152: 2.49 -0.68 -0.79; O 111: 1.87 -3.73 1.99; O 130: 0.81 1.54 -2.10; In 7: -2.73 -0.46 -0.24; O 116: 0.99 -2.72 4.36; O 171: -1.61 1.54 1.80; O 104: 2.92 -0.39 4.46; O 87: 0.69 1.68 3.47; Ga 54: -1.56 2.79 0.39; O 98: -1.72 -0.95 3.47; O 161: -0.82 -3.63 2.50; In 29: 1.74 2.87 -0.64; O 150: 0.50 -3.58 -0.28; In 36: -1.27 -3.15 -1.27; O 162: 3.89 1.51 2.17; O 127: -0.38 3.59 -0.84; Ga 62: 2.31 2.46 2.67; In 11: -1.26 2.20 -2.72; In 8: 4.76 0.06 3.35; In 44: 1.46 1.02 5.29; Ga 53: -2.32 -2.31 2.42", "about_this_form": ["A wider search in r²SCAN has since found a lower form at this site and charge."], "electrons": "one more than O²⁻, OH⁻, H⁻ and H₂ need", "spin's_spread": {"r²SCAN": 0.05, "LAK": 0.048, "HSE06": 0.042}, "atom_with_the_most_spin_in_its_sphere": {"r²SCAN": "In 19", "LAK": "In 19", "HSE06": "In 19"}, "nuclei,_which_are_any_H_and_the_atoms_with_the_most_spin_or_contact_density": [{"nucleus": "¹H of atom 179", "neighbours_(and_how_many_O_each_metal_has)": "Ga at 1.59 Å (3 O), In at 2.16 Å (5 O); nearest O at 2.31 and 2.36 Å", "spin_in_s,_p_and_d": {"r²SCAN": "0.022 0.001 0.000", "LAK": "0.019 0.001 0.000", "HSE06": "0.020 0.001 0.000"}, "isotropic_coupling_MHz": {"r²SCAN": 84.6, "LAK": 73.1, "HSE06": 75.1}, "principal_values_MHz": {"r²SCAN": [81.6, 82.6, 89.6], "LAK": [70.0, 71.2, 78.2], "HSE06": [71.8, 72.8, 80.7]}}, {"nucleus": "¹¹⁵In of atom 19", "neighbours": "O at 2.06, 2.25, 2.27, 2.43 and 2.48 Å; H at 2.16 Å; nearest metal Ga at 2.99 Å", "from_the_defect_Å": 1.9, "in_the_perfect_film": "O at 2.06, 2.10, 2.12, 2.16, 2.23 and 2.37 Å; nearest metal Ga at 2.99 Å", "moved_from_there_Å": 0.22, "spin_in_s,_p_and_d": {"r²SCAN": "0.100 0.060 0.006", "LAK": "0.106 0.066 0.004", "HSE06": "0.116 0.061 0.007"}, "isotropic_coupling_MHz": {"r²SCAN": 3063, "LAK": 2950, "HSE06": 3270}, "principal_values_MHz": {"r²SCAN": [2996, 3000, 3192], "LAK": [2879, 2882, 3090], "HSE06": [3199, 3203, 3410]}}, {"nucleus": "¹⁷O of atom 89", "neighbours_(and_how_many_O_each_metal_has)": "Ga at 1.97 Å (5 O), Ga at 1.99 Å (4 O), In at 2.20 Å (5 O), In at 2.48 Å (5 O), In at 2.55 Å (6 O)", "from_the_defect_Å": 2.31, "in_the_perfect_film": "Ga at 1.98 Å (5 O), In at 2.08 Å (5 O), In at 2.16 Å (6 O)", "moved_from_there_Å": 0.87, "spin_in_s,_p_and_d": {"r²SCAN": "0.006 0.082 0.000", "LAK": "0.006 0.085 0.000", "HSE06": "0.006 0.083 0.000"}, "isotropic_coupling_MHz": {"r²SCAN": -52.8, "LAK": -58.0, "HSE06": -51.7}, "principal_values_MHz": {"r²SCAN": [-36.1, -36.7, -85.7], "LAK": [-42.1, -42.3, -89.7], "HSE06": [-34.4, -35.2, -85.6]}}, {"nucleus": "⁶⁹Ga of atom 50", "neighbours": "O at 1.82, 1.87, 1.94 and 1.99 Å; nearest metal Ga at 2.91 Å", "from_the_defect_Å": 2.08, "in_the_perfect_film": "O at 1.85, 1.88, 1.92, 1.98 and 2.06 Å; nearest metal In at 2.99 Å", "moved_from_there_Å": 0.22, "spin_in_s,_p_and_d": {"r²SCAN": "0.031 0.044 0.011", "LAK": "0.031 0.044 0.011", "HSE06": "0.031 0.043 0.011"}, "isotropic_coupling_MHz": {"r²SCAN": 599, "LAK": 600, "HSE06": 569}, "principal_values_MHz": {"r²SCAN": [567, 568, 662], "LAK": [564, 566, 671], "HSE06": [537, 538, 631]}}, {"nucleus": "¹⁷O of atom 98", "neighbours_(and_how_many_O_each_metal_has)": "Ga at 1.82 Å (5 O), In at 2.08 Å (5 O), In at 2.27 Å (5 O)", "from_the_defect_Å": 3.35, "in_the_perfect_film": "Ga at 1.87 Å (5 O), In at 2.05 Å (5 O), In at 2.10 Å (6 O)", "moved_from_there_Å": 0.17, "spin_in_s,_p_and_d": {"r²SCAN": "0.004 0.036 0.000", "LAK": "0.004 0.037 0.000", "HSE06": "0.004 0.034 0.000"}, "isotropic_coupling_MHz": {"r²SCAN": -31.4, "LAK": -32.0, "HSE06": -32.6}, "principal_values_MHz": {"r²SCAN": [-24.3, -24.4, -45.6], "LAK": [-25.0, -25.2, -45.7], "HSE06": [-25.6, -25.8, -46.5]}}, {"nucleus": "⁶⁹Ga of atom 70", "neighbours": "O at 1.85, 1.86 and 1.88 Å; H at 1.59 Å; nearest metal Ga at 3.04 Å", "from_the_defect_Å": 1.59, "in_the_perfect_film": "O at 1.83, 1.84, 1.86 and 1.93 Å; nearest metal In at 3.03 Å", "moved_from_there_Å": 0.58, "spin_in_s,_p_and_d": {"r²SCAN": "0.003 0.013 0.004", "LAK": "0.004 0.012 0.003", "HSE06": "0.004 0.013 0.003"}, "isotropic_coupling_MHz": {"r²SCAN": 57.8, "LAK": 56.6, "HSE06": 65.5}, "principal_values_MHz": {"r²SCAN": [48.4, 48.8, 76.1], "LAK": [48.1, 48.5, 73.3], "HSE06": [56.2, 56.5, 83.7]}}, {"nucleus": "¹¹⁵In of atom 29", "neighbours": "O at 2.08, 2.19, 2.22, 2.23, 2.25 and 2.61 Å; nearest metal Ga at 3.09 Å", "from_the_defect_Å": 3.42, "in_the_perfect_film": "O at 2.11, 2.14, 2.17, 2.17 and 2.28 Å; nearest metal Ga at 3.36 Å", "moved_from_there_Å": 0.08, "spin_in_s,_p_and_d": {"r²SCAN": "0.002 0.002 0.000", "LAK": "0.002 0.002 0.000", "HSE06": "0.002 0.001 0.000"}, "isotropic_coupling_MHz": {"r²SCAN": 65.7, "LAK": 52.7, "HSE06": 54.9}, "principal_values_MHz": {"r²SCAN": [63.8, 64.0, 69.3], "LAK": [50.8, 51.0, 56.4], "HSE06": [53.0, 53.2, 58.6]}}], "ESR_pattern's_standard_deviation_mT": {"whole": {"r²SCAN": 315.5, "LAK": 304.0, "HSE06": 336.7}, "without_the_nucleus_that_adds_most": {"r²SCAN": 26.8, "LAK": 26.0, "HSE06": 25.0}}, "run_times": ["r²SCAN single point with spin, and hyperfine couplings, in VASP (180 atoms): 1,967 s on 16 vCPUs (AMD EPYC).", "LAK single point with spin, and hyperfine couplings, in VASP (180 atoms): 1,530 s on 16 vCPUs (Intel Xeon).", "HSE06 single point with spin, and hyperfine couplings, in VASP (180 atoms): 2,799 s on 32 vCPUs (AMD EPYC)."]}